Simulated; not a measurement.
{"formula": "AgBC4N4", "space_group": "P-43m", "property": "Raman spectrum", "method": {"name": "harmonic modes at Γ, from force constants, Born charges and Raman tensors by perturbation theory in r²SCAN, with Placzek's formula for a powder's areas at 532 nm and 300 K, off resonance", "program": "The DFT code, with our own scripts for the modes, their symmetries and their areas", "known_error": "In our tests on 40 insulators, half of 110 measured Raman lines were met within 1.4%, and nine in ten within 7%; the line of largest area was the one that is measured strongest in 8 of 10 crystals (whose spectra we took from memory), and no efficiency was set against a measured one."}, "notes": ["Strongest means of largest area. Widths aren't calculated, and a narrow line may stand taller.", "Only a few kinds of bond are examined in naming a mode's motion, so it may also stretch others.", "Polar modes are given at their transverse frequencies, with only the Raman area that is scattered within about 15 cm⁻¹ of those. Their longitudinal and oblique waves scatter at other frequencies, and are left out of the lines, the total and the shares.", "The remaining notes are on the crystal's structure and ground state.", "The gap in r²SCAN is typically 20 to 30% too narrow, by our tests."], "caution": "Some of these results are doubtful; see the notes after them.", "structure": {"cell": {"a": 5.744}, "sites": [["Ag", "1a", 0, 0, 0], ["B", "1b", 0.5, 0.5, 0.5], ["C", "4e", 0.3408, 0.3408, 0.3408], ["N", "4e", 0.2251, 0.2251, 0.2251]], "relaxed_in": "r²SCAN", "starting_structure": "a calculated one from the Materials Project"}, "values": {"lines_allowed_by_symmetry": 9, "strongest_line_cm-1": 87, "strongest_line_percent_of_area": 31, "strongest_line_efficiency_1e-9_per_cm_per_sr": 360, "total_efficiency_1e-9_per_cm_per_sr": 1200, "lines": [{"frequency_cm-1": 87, "symmetry": "T2", "area_percent_of_strongest": 100, "kinetic_energy_and_motion": "Ag 45%, N 43%"}, {"frequency_cm-1": 139, "symmetry": "E", "area_percent_of_strongest": 5, "kinetic_energy_and_motion": "N 93%; bends BC₄N₄ groups"}, {"frequency_cm-1": 222, "symmetry": "T2", "area_percent_of_strongest": 28, "kinetic_energy_and_motion": "N 55%, C 26%; bends BC₄N₄ groups"}, {"frequency_cm-1": 508, "symmetry": "T2", "area_percent_of_strongest": 3, "kinetic_energy_and_motion": "C 76%, N 24%; bends BC₄N₄ groups"}, {"frequency_cm-1": 532, "symmetry": "E", "area_percent_of_strongest": 3, "kinetic_energy_and_motion": "C 93%; bends BC₄N₄ groups"}, {"frequency_cm-1": 544, "symmetry": "A1", "area_percent_of_strongest": 25, "kinetic_energy_and_motion": "N 59%, C 41%; stretches B–C symmetrically"}, {"frequency_cm-1": 957, "symmetry": "T2", "area_percent_of_strongest": 3, "kinetic_energy_and_motion": "B 80%; stretches B–C antisymmetrically"}, {"frequency_cm-1": 2313, "symmetry": "T2", "area_percent_of_strongest": 72, "kinetic_energy_and_motion": "C 58%, N 42%; stretches C–N"}, {"frequency_cm-1": 2321, "symmetry": "A1", "area_percent_of_strongest": 83, "kinetic_energy_and_motion": "C 59%, N 41%; stretches C–N"}], "optical_modes_by_where_symmetry_allows_them": {"Raman": "2A1 + 2E", "Raman and infrared": "5T2", "neither Raman nor infrared": "2T1"}, "mean_electronic_permittivity": 2.44}, "ground_state": {"method": "r²SCAN", "program": "dft", "energy_above_hull_meV_per_atom": 585, "magnetic_order": "none"}, "notes_on_the_results": {"notes": ["The line at 2321 cm⁻¹ is 83% as strong as the strongest, so a small error could make them change places.", "Its harmonic spectrum, by frozen waves, leaves it unsettled whether any mode is imaginary. The lowest came out at 6i cm⁻¹ at R."]}, "run_times": {"this_property": ["r²SCAN DFPT Γ-point phonons, permittivity and Born charges with their ground state (10 atoms, 54 k-points, further k-points of its own for the field's response): 56 s on 4 vCPUs (Intel Xeon Platinum 8488C).", "r²SCAN DFPT Raman tensors and χ⁽²⁾ with their ground state (10 atoms, 3×3×3 k-mesh, further k-points of its own for the field's response): 20 s on 16 vCPUs (AMD EPYC).", "Together these used 9.1 vCPU-minutes."]}}